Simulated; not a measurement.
{"formula": "YGaBr", "space_group": "P-3m1", "property": "optical response and colour of a metal", "method": {"name": "r²SCAN+rVV10", "program": "dft", "known_error": "In our tests on 21 metals, its reflectance near 633 nm missed the measured one by 4 percentage points in the median, but by 19 to 28 in copper, TiN and AuAl₂, and in an earlier test by 38 in VN."}, "notes": ["The spectrum is that of independent particles, without local fields or spin–orbit coupling. The free electrons' damping isn't calculated, but taken as 0.1 eV. The transitions between bands are smeared by 0.1 eV, and their lifetimes, which would smooth peaks and dips, are left out.", "A reflectance is a flat surface's at normal incidence, and the colour is that of its mirror reflection in daylight. They and ε are means over polarisations. The film is free-standing and has that mean ε, and the sunlight is AM1.5G. The sphere is far smaller than the wavelength, and a value for a range is a mean over photon energy.", "Local fields would change ε most for light polarised perpendicular to its layers."], "caution": "Some of these results are doubtful; see the notes after them.", "structure": {"cell": {"a": 4.083, "c": 10.683}, "sites": [["Y", "2c", 0, 0, 0.1913], ["Ga", "2d", "1/3", "2/3", 0.0315], ["Br", "2d", "1/3", "2/3", 0.644]], "relaxed_in": "r²SCAN+rVV10", "starting_structure": "a calculated one, made by putting other elements into a structure from the Materials Project or the Crystallography Open Database and relaxing it with the learned potential PET-OMat"}, "values": {"unscreened_plasma_energy_of_free_electrons_eV": null, "polarisation_of_plasmon_and_onset": "none, as they are those of the mean ε", "lowest_plasmon_eV": null, "interband_onset_eV": 0.53, "reflectance_percent": {"450 nm": 34, "550 nm": 44, "633 nm": 50, "650 nm": 48}, "permittivity_at_633_nm": {"ε1": 8.3, "ε2": 23}, "interband_ε2": {"0.5 eV": 0.8, "0.75 eV": 0.41, "1 eV": 2.0, "1.25 eV": 9.7, "1.5 eV": 6.8, "2 eV": 21, "3 eV": 7.2, "5 eV": 5.7}, "colour_CIELAB": {"L*": 73, "a*": 1, "b*": 13, "C*": 13}, "sunlight_absorbed_by_an_opaque_piece_percent": 61, "daylight_through_a_10_nm_film_percent": 35, "width_of_hyperbolic_range_eV": 0.0, "absorption_of_a_small_sphere_in_water_um2_per_um3": {"400 to 700 nm": 17, "700 to 1350 nm": 2.7}, "mean_interband_ε2_from_800_to_2500_nm": 4.3}, "ground_state": {"method": "r²SCAN+rVV10", "program": "dft", "energy_above_hull_meV_per_atom": 0, "magnetic_order": "none"}, "notes_on_the_results": {"notes": ["In this method it is a semimetal, whose few free carriers depend on how the Fermi level is smeared. Their plasma energy comes out about 1.1 eV (1.3 across c and 0.6 along c), which is too rough to count as a value, and the plasmon gets none either.", "Up to 8 eV, the mean ε₂ of the transitions between bands has local peaks of 1.3 at 0.6 eV, 23 at 2.0 eV, 7.4 at 4.6 eV and 6.5 at 7.0 eV. It first reaches 1 at 0.53 eV.", "At 633 nm, by axis, ε is 6.7 + 31i across c and 12 + 5.8i along c. Depending on the polarisation, it reflects 58% across c and 33% along c, a contrast of 25 points.", "Between 0.5 and 5 eV, a small sphere of it in water absorbs with its most prominent peak at 4.16 eV, where its cross-section for each volume is 42 μm² per μm³ and ε is 1.5 + 5.5i for the polarisation that absorbs most. By 5 eV that cross-section has risen further, to 62. The sphere's plasmon needs ε₁ near −3.5 and a small ε₂.", "From 2.02 eV to 2.48 eV, ε₁ is negative for one polarisation and positive for another, and that is the widest of several such stretches. But to count as hyperbolic it has to be larger in size than ε₂ in both, and no such range is 0.05 eV wide. Within that stretch it comes nearest at 2.12 eV, where ε is −3.2 + 18i across c and 11 + 7.6i along c."]}, "run_times": {"this_property": ["r²SCAN+rVV10 single point with independent-particle optics (6 atoms, 432 k-points, 85 bands, k·p interpolation between the k-points): 41 s on 4 vCPUs (Intel Xeon)."]}}